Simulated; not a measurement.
{"formula": "CaAu", "space_group": "Pnma", "property": "relaxed structure and formation energy", "method": {"name": "r²SCAN", "program": "dft", "known_error": "On alloys and other crystals with few anions or none in our tests, it missed measured formation enthalpies by 0.05 eV per atom and volumes by 1.5% on average. Its competing phases and elements may have used any of our builds. Put on one zero, their energies agreed within 0.13 meV per atom in nine of ten, but about one magnetic run in fifty ended in another state."}, "notes": ["A learned potential took the relaxation's first steps, and DFT finished it. No distortion of lower symmetry was looked for, except any that an order of spins or orbitals brings, so the crystal may be unstable against one.", "The values with spin–orbit coupling rest on a further run, with no atom moved. All the others leave it out.", "The hull is built from a list of measured and predicted phases of these elements, in the same method. Most of those were relaxed by a learned potential and then loosely by DFT, which in a few left the potential's cell as it was.", "In our tests the cohesive energies of 22 transition metals missed by 0.4 eV per atom on average, and a compound carries its elements' errors in proportion.", "The states at the Fermi level are averaged over about 0.1 eV.", "The formation energy is relative to fcc Ca and fcc Au."], "structure": {"cell": {"a": 7.487, "b": 4.578, "c": 5.859}, "sites": [["Ca", "4c", 0.1808, 0.25, 0.1366], ["Au", "4c", 0.0403, 0.25, 0.6429]], "relaxed_in": "r²SCAN", "before_relaxation": {"source": "a calculated one from the Alexandria database", "space_group": "Pnma", "cell": {"a": 7.435, "b": 4.672, "c": 5.907}, "sites": [["Ca", "4c", 0.1808, 0.25, 0.1376], ["Au", "4c", 0.0411, 0.25, 0.6436]]}}, "values": {"formation_energy_eV_per_atom": -0.852, "energy_above_hull_meV_per_atom": 0, "cohesive_energy_eV_per_atom": 3.6, "band_gap_eV": 0.0, "states_at_fermi_level_per_eV_per_atom": 0.48, "unenhanced_sommerfeld_coefficient_mJ_per_K2_per_mol_of_atoms": 1.13, "density_g_per_cm3": 7.84, "volume_Å3_per_atom": 25.1, "magnetic_order": "none", "formation_energy_with_spin_orbit_eV_per_atom": -0.856, "band_gap_with_spin_orbit_eV": 0.0, "states_at_fermi_level_with_spin_orbit_per_eV_per_atom": 0.53, "dimensions_of_bonding": 3, "is_polar": false, "nearest_neighbours_Å": {"Au–Au": 2.9, "Ca–Au": 3.08}, "neighbours": {"Ca": "7 Au at 3.08 to 3.15 Å", "Au": "2 Au at 2.90 Å and 7 Ca at 3.08 to 3.15 Å"}, "shortest_distances_of_other_pairs_Å": {"Ca–Ca": 3.86}, "lowest_mixture_of_other_formulas": [{"formula": "Ca5Au4", "space_group": "P2_1/c", "share_of_atoms": 0.562, "formation_energy_eV_per_atom": -0.795, "structure_is_from": "the Materials Project"}, {"formula": "Ca3Au4", "space_group": "R-3", "share_of_atoms": 0.438, "formation_energy_eV_per_atom": -0.822, "structure_is_from": "the Materials Project"}], "energy_above_that_mixture_meV_per_atom": -45}, "notes_on_the_results": {"notes": ["Another structure of this formula, one built by analogy with a form of SrAu, in space group P2_1/m, lies 1 meV per atom below the crystal, which counts as a tie, and has nearly the same volume.", "Another structure of this formula, one from the Materials Project in space group Cmcm, lies 4 meV per atom above the crystal, which counts as a tie, and has nearly the same volume.", "The relaxed crystal is itself among the listed phases, one built by analogy with a form of EuAu.", "No lower state came from starting with parallel or opposed spins."]}, "run_times": {"relaxation_and_ground_state": ["The learned potential PET-MAD, first guess at the structure, which DFT may not use (8 atoms): 13 s on 4 vCPUs (AMD EPYC).", "r²SCAN single point, 10 runs (8 atoms): from 15 s (160 k-points, light settings) to 39 s (160 k-points, spin-polarised, light settings) on 4 vCPUs (Intel Xeon), summing to 4.3 min.", "r²SCAN single point, 2 runs (16 atoms, 105 k-points, spin-polarised, light settings): 10 to 25 s each on 16 vCPUs.", "r²SCAN relaxation (8 atoms, 200 k-points, 4 steps): 13 s on 16 vCPUs (Intel Xeon).", "r²SCAN single point with band energies (8 atoms, 224 k-points, bands at 180 k-points): 7 s on 16 vCPUs (AMD EPYC).", "r²SCAN single point with density of states (8 atoms, 108 k-points, 864-point k-mesh for the density of states): 8 s on 16 vCPUs (AMD EPYC).", "r²SCAN+SOC single point with density of states (8 atoms, 108 k-points, 864-point k-mesh for the density of states): 23 s on 16 vCPUs (AMD EPYC).", "Together these used 41 vCPU-minutes."]}}